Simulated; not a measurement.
{"formula": "MnSiO3", "space_group": "Pbcn", "property": "lattice thermal conductivity", "of": {"temperature_K": 600}, "method": {"name": "the phonons' Boltzmann equation with three-phonon, four-phonon and isotope scattering but none by spins, and wave-like tunnelling between branches, on forces from r²SCAN+U", "program": "The DFT code, phono3py 4.13 and FourPhonon 1.3, with our own scripts for the force constants", "known_error": "In our test of r²SCAN near 300 K on 7 crystals with such strongly damped phonons, it was typically a factor of 1.4 from the measured value, and mostly too low. None of those was a metal or a magnet, or held hydrogen."}, "notes": ["The crystal is taken as perfectly ordered, and any mixing of its elements on one kind of site, as in a solid solution, would usually lower the conductivity, and greatly if their masses differ widely.", "The conductivity is a mean over directions, for the perfect lattice as it is at 0 K, whether or not that survives to this temperature.", "The force constants were fitted to the forces in 36 randomly displaced supercells, with Born charges found by perturbation theory with PBEsol+U, on the crystal as relaxed in that, with a U of 3.9 eV on Mn.", "The forces are those of the antiferromagnetic state that was calculated, at 0 K. Heat that the spins carry is left out, and so is their scattering of phonons. That scattering would lower the lattice's part, above all where the spins are disordered. In our test at 300 K, MnF₂, MnO and MnTe, and NiO and Fe₂O₃ with a U, came out at 0.7 to 1.4 times their measured conductivities, but Cr₂O₃ at 3.4 times.", "The strongest bonds set the cubic forces' share, which says little of a loosely held atom.", "The carriers' medians are weighted by the heat that each mode carries, and that of the free path needn't be the product of the other two. These medians follow whichever modes still carry the heat, so more scattering can raise them.", "The carriers' speed along a direction is only its part that way, and the figures that name no direction are of the mean.", "Branches are counted from the lowest at each wavevector.", "The phonons' mesh has 175 wavevectors, and a listed mode's share of the heat is that of all its equivalent wavevectors together. The modes nearest Γ also stand for the longer waves that the mesh misses, so their shares, and those of the lowest frequencies, depend on the mesh. The four-phonon rates are sampled at random, so the lifetime and share of a mode that is scattered mostly that way can be far off.", "Tunnelling between branches is in the conductivity, and is left out of the shares of the heat and of the medians.", "The grains' walls are taken to scatter every phonon. The values by axis within one grain have the bulk crystal's tunnelling.", "An element's sites are numbered in the order in which the structure lists them.", "The heat capacity and the diffusivity too are the vibrations' alone.", "Wavevectors q are in the reciprocal axes of the conventional cell.", "The remaining notes are on the crystal's structure and ground state.", "In our tests on oxides of divalent Mn or Ni, the gap in r²SCAN with a U was mostly too narrow, by up to 1.8 eV.", "r²SCAN+U can choose the wrong magnetic order, or give one to a crystal that really has none."], "caution": "Some of these results are doubtful; see the notes after them.", "structure": {"cell": {"a": 9.442, "b": 9.155, "c": 5.395}, "sites": [["Mn", "4c", 0, 0.1007, 0.25], ["Mn", "4c", 0, 0.7361, 0.25], ["Si", "8d", 0.2057, 0.4127, 0.0856], ["O", "8d", 0.123, 0.0914, 0.587], ["O", "8d", 0.1271, 0.258, 0.0656], ["O", "8d", 0.1504, 0.4969, 0.8308]], "relaxed_in": "r²SCAN+U (U = 1.7 eV on Mn)", "starting_structure": "a calculated one from the Alexandria database"}, "values": {"conductivity_W_per_m_K": 1.7, "conductivity_by_axis_W_per_m_K": {"a": 1.1, "b": 1.1, "c": 2.8}, "isotopically_pure_conductivity_W_per_m_K": 1.7, "conductivity_in_100_nm_grains_W_per_m_K": 1.6, "conductivity_by_axis_within_one_100_nm_grain_W_per_m_K": {"a": 1.1, "b": 1.1, "c": 2.8}, "frequency_below_which_heat_is_carried_in_100_nm_grains_cm-1": {"50%": 172, "90%": 686}, "percent_of_heat_by_the_lowest_three_branches_in_100_nm_grains": 21, "lattice_thermal_diffusivity_mm2_per_s": 0.53, "isochoric_heat_capacity_MJ_per_m3_K": 3.13, "heat_carriers": {"median_free_path_nm": 0.83, "median_speed_km_per_s": 2.3, "median_lifetime_ps": 0.35, "percent_of_heat_capacity_that_carries_half_the_heat": 7.1}, "heat_carriers_along_the_best_direction": {"median_speed_km_per_s": 2.3, "median_lifetime_ps": 0.3, "percent_of_heat_capacity_that_carries_half_the_heat": 5.0}, "heat_carriers_along_the_worst_direction": {"median_speed_km_per_s": 1.4, "median_lifetime_ps": 0.61, "percent_of_heat_capacity_that_carries_half_the_heat": 1.2}, "frequency_below_which_heat_is_carried_cm-1": {"50%": 165, "90%": 685}, "percent_of_heat_by_frequency_cm-1": {"0 to 100": 33, "100 to 200": 25, "200 to 300": 11, "300 to 400": 7, "400 to 500": 5, "500 to 600": 3, "600 to 700": 7, "700 to 800": 2, "800 to 900": 1, "900 to 1000": 3, "over 1000": 3}, "percent_of_heat_by_branch": {"1": 9, "2": 10, "3": 4, "4": 6, "5": 2, "6": 1, "7 to 120": 69}, "modes_that_carry_the_most_heat": [{"branch": 1, "at": "q = (0, 0, 1/7)", "equivalent_wavevectors": 2, "frequency_cm-1": 33, "speed_km_per_s": 4.0, "lifetime_ps": 4.8, "percent_of_heat": 2.3}, {"branch": 2, "at": "q = (0, 1/5, 1/7)", "equivalent_wavevectors": 4, "frequency_cm-1": 41, "speed_km_per_s": 3.7, "lifetime_ps": 3.2, "percent_of_heat": 2.0}, {"branch": 1, "at": "q = (1/5, 0, 1/7)", "equivalent_wavevectors": 4, "frequency_cm-1": 42, "speed_km_per_s": 3.5, "lifetime_ps": 2.8, "percent_of_heat": 1.7}, {"branch": 2, "at": "q = (1/5, 1/5, 1/7)", "equivalent_wavevectors": 8, "frequency_cm-1": 49, "speed_km_per_s": 3.1, "lifetime_ps": 2.0, "percent_of_heat": 1.6}, {"branch": 4, "at": "q = (0, 1/5, 0)", "equivalent_wavevectors": 2, "frequency_cm-1": 40, "speed_km_per_s": 5.2, "lifetime_ps": 2.1, "percent_of_heat": 1.4}, {"branch": 2, "at": "q = (1/5, 0, 0)", "equivalent_wavevectors": 2, "frequency_cm-1": 25, "speed_km_per_s": 3.4, "lifetime_ps": 5.1, "percent_of_heat": 1.3}, {"branch": 4, "at": "q = (1/5, 1/5, 0)", "equivalent_wavevectors": 4, "frequency_cm-1": 61, "speed_km_per_s": 4.7, "lifetime_ps": 1.3, "percent_of_heat": 1.2}, {"branch": 2, "at": "q = (0, 0, 1/7)", "equivalent_wavevectors": 2, "frequency_cm-1": 34, "speed_km_per_s": 3.7, "lifetime_ps": 2.6, "percent_of_heat": 1.1}], "heat_capacity_weighted_anharmonic_linewidth_percent_of_frequency": 7.9, "that_linewidth_without_four_phonon_scattering_percent": 5.1, "cubic_forces_at_classical_thermal_displacements_percent_of_harmonic": 20, "four_phonon_percent_of_heat_carrying_phonons_scattering": 26, "tunnelling_percent_of_conductivity": 56}, "ground_state": {"method": "r²SCAN+U", "program": "dft", "energy_above_hull_meV_per_atom": 6, "magnetic_order": "antiferromagnetic"}, "notes_on_the_results": {"notes": ["The conductivity would be 25% higher without four-phonon scattering, and 1% lower in the relaxation-time approximation.", "Our own correction for the longest sound waves, which phono3py's mesh samples poorly, gives 3% of the conductivity.", "Tunnelling isn't calculated again for the mean values without four-phonon scattering, with one isotope of each element and in grains, but is held at 0.93 W/(m K).", "By the fitted force constants, the lowest optical mode at Γ is 32 cm⁻¹, with 77% of its kinetic energy on O (67% on O3) and 13% on Mn; and the lowest mode of the waves that double the cell, at q = (1/2, 0, 0), is 38 cm⁻¹, with 60% of its kinetic energy on O (42% on O3 and 10% on O2), 29% on Mn (17% on Mn1 and 12% on Mn2) and 12% on Si. Under 40 cm⁻¹ the fit can be off by tens of cm⁻¹, and can hide a weak instability.", "At 600 K its phonons are strongly damped. Heat then also shifts their frequencies, which is left out, and can change the value by a third or more.", "A separate calculation of its harmonic spectrum, by frozen waves, found no imaginary mode at its own wavevectors.", "The remaining notes are on the crystal's structure and ground state.", "The crystal lies 6 meV per atom above another structure of this formula, a measured one (COD 1544673) in space group P-1."]}, "run_times": {"this_property": ["Drawing of randomly displaced supercells: 3 s on 4 vCPUs (Intel Xeon).", "r²SCAN+U single point, 40 runs (spin-polarised): from 25 s (120 atoms, 4 k-points) to 2.6 min (200 atoms, 4 k-points) on 16 vCPUs, summing to 39 min.", "PBEsol+U single point (40 atoms, 24 k-points, spin-polarised): 41 s on 4 vCPUs (AMD EPYC).", "PBEsol+U single point (40 atoms, 90 k-points, spin-polarised): 39 s on 16 vCPUs (AMD EPYC).", "PBEsol+U relaxation (40 atoms, 24 k-points, spin-polarised, 7 steps): 36 s on 16 vCPUs (AMD EPYC).", "PBEsol+U single point with band energies, 2 runs (40 atoms, 90 k-points, spin-polarised): 47 s (bands at 10 k-points) and 68 s (bands at 36 k-points) on 16 vCPUs (AMD EPYC).", "PBEsol+U DFPT permittivity and Born charges with their ground state (40 atoms, 45 k-points, 96-point k-mesh for the field's response in a reduced basis, spin-polarised): 10 min on 16 vCPUs (AMD EPYC).", "phono3py and FourPhonon, phonon Boltzmann transport with three-phonon scattering and randomly sampled four-phonon processes, after a fit of force constants to given forces (40 atoms, 175 three-phonon q-points): 9.4 min on 16 vCPUs (AMD EPYC).", "Together these used 16 vCPU-hours."]}}